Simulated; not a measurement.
{"series": "Ions by the loss of NHtBu from Al(NHtBu)X, in the gas", "what_changes": "the ligand X", "about": "These values are gathered from the members' own records, and the series may have further members that aren't given here. A pair of members is compared in the methods that have both. The methods disagree on it if two put it in opposite orders, each by more than any stated margin, and it's otherwise too close to tell if one is within that margin. Signs are counted likewise. A percentage is null where the mean size is within the margin. Agreement between methods doesn't show that they're right.", "quantities": [{"quantity": "the threshold at 0 K of dissociative attachment, with the electron on what is lost, in eV", "methods_and_checks": ["A threshold is the least energy that an electron has to bring for the parts at rest, with no barrier or resonance calculated, and a negative one means that the step gives out energy. Single points in PySCF, in a triple-zeta basis with diffuse functions (quadruple zeta for CCSD(T)), on ωB97X-D3(BJ) structures, with a shared spin–orbit shift and, unless the value is vertical, zero-point energy. A member may never have been made. Each ion has the lowest form that any start reached. Other isomers weren't searched for, and may lie lower. Thresholds of attachment aren't checked against measurements."], "members": [{"member": "e⁻ + AlH(NHtBu) → AlH + NHtBu⁻ (X = H)", "ωB97M-V": 1.9, "PBE0-D3(BJ)": 2.25, "r²SCAN-D4": 2.34, "B2GP-PLYP-D3(BJ)": 2.14, "CCSD(T)": 1.99}, {"member": "e⁻ + AlMe(NHtBu) → AlMe + NHtBu⁻ (X = Me)", "ωB97M-V": 1.82, "PBE0-D3(BJ)": 2.14, "r²SCAN-D4": 2.22, "B2GP-PLYP-D3(BJ)": 2.03, "CCSD(T)": 1.89}, {"member": "e⁻ + AlCl(NHtBu) → AlCl + NHtBu⁻ (X = Cl)", "ωB97M-V": 1.3, "PBE0-D3(BJ)": 1.66, "r²SCAN-D4": 1.75, "B2GP-PLYP-D3(BJ)": 1.56, "CCSD(T)": 1.42}], "agreement": {"margin": 0.05, "all methods": {"on_each_member's_sign": {"agree": 3, "disagree": 0}, "on_each_pair's_order": {"agree": 3, "disagree": 0}}, "PBE0-D3(BJ) against ωB97M-V": {"on_each_member's_sign": {"agree": 3, "disagree": 0}, "on_each_pair's_order": {"agree": 3, "disagree": 0}, "mean_difference": 0.343, "mean_absolute_difference_as_percent_of_the_mean_size": 20.5, "mean_absolute_difference_in_changes_between_members_as_percent_of_their_mean_size": 6.7}, "r²SCAN-D4 against ωB97M-V": {"on_each_member's_sign": {"agree": 3, "disagree": 0}, "on_each_pair's_order": {"agree": 3, "disagree": 0}, "mean_difference": 0.43, "mean_absolute_difference_as_percent_of_the_mean_size": 25.7, "mean_absolute_difference_in_changes_between_members_as_percent_of_their_mean_size": 8.3}, "B2GP-PLYP-D3(BJ) against ωB97M-V": {"on_each_member's_sign": {"agree": 3, "disagree": 0}, "on_each_pair's_order": {"agree": 3, "disagree": 0}, "mean_difference": 0.237, "mean_absolute_difference_as_percent_of_the_mean_size": 14.1, "mean_absolute_difference_in_changes_between_members_as_percent_of_their_mean_size": 8.3}, "CCSD(T) against ωB97M-V": {"on_each_member's_sign": {"agree": 3, "disagree": 0}, "on_each_pair's_order": {"agree": 3, "disagree": 0}, "mean_difference": 0.0933, "mean_absolute_difference_as_percent_of_the_mean_size": 5.6, "mean_absolute_difference_in_changes_between_members_as_percent_of_their_mean_size": 8.3}}}, {"quantity": "the threshold at 0 K of dissociative ionisation, in eV", "methods_and_checks": ["A threshold is the least energy that an electron has to bring for the parts at rest, with no barrier or resonance calculated, and a negative one means that the step gives out energy. Single points in PySCF, in a triple-zeta basis with diffuse functions (quadruple zeta for CCSD(T)), on ωB97X-D3(BJ) structures, with a shared spin–orbit shift and, unless the value is vertical, zero-point energy. A member may never have been made. Each ion has the lowest form that any start reached. Other isomers weren't searched for, and may lie lower. The check that follows covers only the members that are marked as within it. On 16 measured thresholds of dissociative ionisation (of halomethanes, three hydrides and three carbonyls), ωB97M-V is off by a mean of 0.25 eV (2.1%), which passes the limit of 3% that was set beforehand, as do its trends."], "members": [{"member": "e⁻ + AlH(NHtBu) → AlH⁺ + NHtBu + 2 e⁻ (X = H)", "ωB97M-V": 10.84, "PBE0-D3(BJ)": 10.98, "r²SCAN-D4": 10.98, "B2GP-PLYP-D3(BJ)": 10.98, "CCSD(T)": 11.09}, {"member": "e⁻ + AlMe(NHtBu) → AlMe⁺ + NHtBu + 2 e⁻ (X = Me)", "ωB97M-V": 10.29, "PBE0-D3(BJ)": 10.39, "r²SCAN-D4": 10.4, "B2GP-PLYP-D3(BJ)": 10.43, "CCSD(T)": 10.55}, {"member": "e⁻ + AlCl(NHtBu) → AlCl⁺ + NHtBu + 2 e⁻ (X = Cl)", "ωB97M-V": 11.32, "PBE0-D3(BJ)": 11.4, "r²SCAN-D4": 11.35, "B2GP-PLYP-D3(BJ)": 11.42, "CCSD(T)": 11.48}], "agreement": {"margin": 0.05, "all methods": {"on_each_member's_sign": {"agree": 3, "disagree": 0}, "on_each_pair's_order": {"agree": 3, "disagree": 0}}, "PBE0-D3(BJ) against ωB97M-V": {"on_each_member's_sign": {"agree": 3, "disagree": 0}, "on_each_pair's_order": {"agree": 3, "disagree": 0}, "mean_difference": 0.107, "mean_absolute_difference_as_percent_of_the_mean_size": 1.0, "mean_absolute_difference_in_changes_between_members_as_percent_of_their_mean_size": 5.8}, "r²SCAN-D4 against ωB97M-V": {"on_each_member's_sign": {"agree": 3, "disagree": 0}, "on_each_pair's_order": {"agree": 3, "disagree": 0}, "mean_difference": 0.0933, "mean_absolute_difference_as_percent_of_the_mean_size": 0.9, "mean_absolute_difference_in_changes_between_members_as_percent_of_their_mean_size": 10.7}, "B2GP-PLYP-D3(BJ) against ωB97M-V": {"on_each_member's_sign": {"agree": 3, "disagree": 0}, "on_each_pair's_order": {"agree": 3, "disagree": 0}, "mean_difference": 0.127, "mean_absolute_difference_as_percent_of_the_mean_size": 1.2, "mean_absolute_difference_in_changes_between_members_as_percent_of_their_mean_size": 3.9}, "CCSD(T) against ωB97M-V": {"on_each_member's_sign": {"agree": 3, "disagree": 0}, "on_each_pair's_order": {"agree": 3, "disagree": 0}, "mean_difference": 0.223, "mean_absolute_difference_as_percent_of_the_mean_size": 2.1, "mean_absolute_difference_in_changes_between_members_as_percent_of_their_mean_size": 9.7}}}, {"quantity": "the threshold at 0 K of dissociative attachment, with the electron on what remains, in eV", "methods_and_checks": ["A threshold is the least energy that an electron has to bring for the parts at rest, with no barrier or resonance calculated, and a negative one means that the step gives out energy. Single points in PySCF, in a triple-zeta basis with diffuse functions (quadruple zeta for CCSD(T)), on ωB97X-D3(BJ) structures, with a shared spin–orbit shift and, unless the value is vertical, zero-point energy. A member may never have been made. Each ion has the lowest form that any start reached. Other isomers weren't searched for, and may lie lower. Thresholds of attachment aren't checked against measurements."], "members": [{"member": "e⁻ + AlH(NHtBu) → AlH⁻ + NHtBu (X = H)", "ωB97M-V": 2.59, "PBE0-D3(BJ)": 2.53, "r²SCAN-D4": 2.55, "B2GP-PLYP-D3(BJ)": 2.75, "CCSD(T)": 2.6}, {"member": "e⁻ + AlCl(NHtBu) → AlCl⁻ + NHtBu (X = Cl)", "ωB97M-V": 2.02, "PBE0-D3(BJ)": 2.0, "r²SCAN-D4": 2.06, "B2GP-PLYP-D3(BJ)": 2.19, "CCSD(T)": 2.09}], "agreement": {"margin": 0.05, "all methods": {"on_each_member's_sign": {"agree": 2, "disagree": 0}, "on_each_pair's_order": {"agree": 1, "disagree": 0}}, "PBE0-D3(BJ) against ωB97M-V": {"on_each_member's_sign": {"agree": 2, "disagree": 0}, "on_each_pair's_order": {"agree": 1, "disagree": 0}, "mean_difference": -0.04, "mean_absolute_difference_as_percent_of_the_mean_size": 1.7, "mean_absolute_difference_in_changes_between_members_as_percent_of_their_mean_size": 7.0}, "r²SCAN-D4 against ωB97M-V": {"on_each_member's_sign": {"agree": 2, "disagree": 0}, "on_each_pair's_order": {"agree": 1, "disagree": 0}, "mean_difference": 0.0, "mean_absolute_difference_as_percent_of_the_mean_size": 1.7, "mean_absolute_difference_in_changes_between_members_as_percent_of_their_mean_size": 14.0}, "B2GP-PLYP-D3(BJ) against ωB97M-V": {"on_each_member's_sign": {"agree": 2, "disagree": 0}, "on_each_pair's_order": {"agree": 1, "disagree": 0}, "mean_difference": 0.165, "mean_absolute_difference_as_percent_of_the_mean_size": 7.2, "mean_absolute_difference_in_changes_between_members_as_percent_of_their_mean_size": 1.8}, "CCSD(T) against ωB97M-V": {"on_each_member's_sign": {"agree": 2, "disagree": 0}, "on_each_pair's_order": {"agree": 1, "disagree": 0}, "mean_difference": 0.04, "mean_absolute_difference_as_percent_of_the_mean_size": 1.7, "mean_absolute_difference_in_changes_between_members_as_percent_of_their_mean_size": 10.5}}}]}